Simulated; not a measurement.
{"formula": "Bi3O4F", "space_group": "C2", "property": "orbital make-up of the electronic states", "method": {"name": "r²SCAN, with Löwdin's projections of the states", "program": "our DFT code", "known_error": "In our tests on 61 crystals, our DFT code and VASP agreed within 0.05 eV on a centre and 1 point on a share nine times in ten, but another choice of orbitals often changes a share by 10 to 60% of itself, and typically moves a centre by 0.1 eV, or by 0.3 for an early metal's d and 0.7 for a metal's p."}, "notes": ["Our DFT code projects the states on free atoms' orbitals, made orthogonal by Löwdin's method, and our own script averages over energy, so counts and shares are approximate.", "A shell's centre is the mean energy of the middle 80% of its filled states, over all its element's atoms, and its marks are the means around their 10% and 90% points. Its count includes its share of the bonds, so a formally empty shell has one too.", "What a shell has below the lowest energy that is counted, as in the 2s bands of N, O and F, is left out, so its count can be short.", "Energies are from the valence-band top, and states are counted down to −12 eV, or −17 for Bi 6s. A shell may have gaps between its marks, so its centre is a mean and needn't be a level. Weight in a distant band can pull a mark far out, and the centre too.", "The shares of the highest filled and the lowest empty state are means over any states that are degenerate with them. Those within 0.3 eV can differ, since a flatter band nearby can outweigh that state.", "The rest of the states lies in shells that aren't named, such as most elements' outer s, or in no orbital, as between the atoms.", "These states are calculated without spin–orbit coupling, which would split Bi 6p.", "The remaining notes are on the crystal's structure and ground state.", "With spin–orbit coupling a gap in r²SCAN is usually too narrow, so it needn't be nearer the real one than the gap without."], "caution": "The crystal's structure or ground state is in some doubt; see the notes after the results.", "values": {"filled_shells": {"Bi 6s": {"electrons_per_atom": 1.7, "centre_eV": -8.21, "lower_mark_eV": -10.2, "upper_mark_eV": -1.1}, "Bi 6p": {"electrons_per_atom": 1.4, "centre_eV": -3.53, "lower_mark_eV": -5.0, "upper_mark_eV": -1.3}, "O 2p": {"electrons_per_atom": 5.0, "centre_eV": -2.53, "lower_mark_eV": -5.8, "upper_mark_eV": -0.9}, "F 2p": {"electrons_per_atom": 5.7, "centre_eV": -3.31, "lower_mark_eV": -4.6, "upper_mark_eV": -2.0}}, "shares_within_0.3_eV_of_the_valence_band_top_percent": {"O 2p": 72, "Bi 6s": 19, "Bi 6p": 4, "F 2p": 3, "the rest": 3}, "shares_within_0.3_eV_of_the_conduction_band_bottom_percent": {"Bi 6p": 68, "O 2p": 13, "Bi 6s": 2, "F 2p": 2, "the rest": 14}, "shares_of_the_highest_filled_state_percent": {"O 2p": 73, "Bi 6s": 20, "Bi 6p": 3, "F 2p": 2, "the rest": 2}, "shares_of_the_lowest_empty_state_percent": {"Bi 6p": 71, "O 2p": 5, "Bi 6s": 4, "the rest": 19}}, "structure": {"cell": {"a": 17.62, "b": 5.654, "c": 5.755, "beta": 100.12}, "sites": [["Bi", "2a", 0, 0, 0], ["Bi", "2b", 0, 0.4157, 0.5], ["Bi", "4c", 0.1565, 0.9196, 0.5368], ["Bi", "4c", 0.1569, 0.5017, 0.0297], ["O", "4c", 0.0689, 0.1409, 0.3618], ["O", "4c", 0.0705, 0.278, 0.8612], ["O", "4c", 0.0999, 0.7582, 0.7998], ["O", "4c", 0.1035, 0.6661, 0.2984], ["F", "4c", 0.248, 0.5203, 0.7403]], "relaxed_in": "r²SCAN", "starting_structure": "a calculated one from the Alexandria database"}, "ground_state": {"method": "r²SCAN", "program": "our DFT code", "energy_above_hull_meV_per_atom": 31, "magnetic_order": "none"}, "notes_on_the_results": {"notes": ["The remaining notes are on the crystal's structure and ground state.", "Another structure of this formula, one from the Materials Project in space group P2/c, lies 17 meV per atom below the crystal.", "Without spin–orbit coupling, a wide gap in r²SCAN of an oxide of Bi is typically within about 10% of the measured edge of absorption."]}, "run_times": {"this_property": ["Our DFT code, r²SCAN single point with density of states (16 atoms, 5×5×5 k-mesh, 1,210-point k-mesh for the density of states): 95 s on 16 vCPUs (AMD EPYC)."]}}